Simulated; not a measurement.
{"formula": "FrBaAsSe4", "space_group": "P2_1/m", "property": "relaxed structure and formation energy", "method": {"name": "r²SCAN+rVV10", "program": "dft", "known_error": "On compounds with a large volume per atom in our tests, it missed measured formation enthalpies by 0.06 eV per atom and volumes by 1.7% on average."}, "notes": ["The values with spin–orbit coupling rest on a further run, with no atom moved. All the others leave it out.", "The hull is built from a list of measured and predicted phases of these elements, in the same method. Most of those were relaxed by a learned potential and then loosely by DFT, which in a few left the potential's cell as it was.", "A label such as Se1 counts that element's sites, in the structure's order.", "Our list of phases has no other structure of this formula, so none was compared.", "Nearly all the compounds of Fr from which the hull is built are copies of like elements' compounds, so a missing competing phase is likelier than usual.", "Francium has no stable isotope, so this crystal is radioactive.", "The gap in r²SCAN+rVV10 is typically 20 to 30% too narrow, by our tests."], "values": {"formation_energy_eV_per_atom": -1.155, "energy_above_hull_meV_per_atom": 0, "band_gap_eV": 1.13, "gap_is_direct": true, "least_direct_gap_eV": 1.13, "density_g_per_cm3": 5.21, "volume_Å3_per_atom": 34.2, "magnetic_order": "none", "formation_energy_with_spin_orbit_eV_per_atom": -1.156, "band_gap_with_spin_orbit_eV": 1.12, "least_direct_gap_with_spin_orbit_eV": 1.12, "dimensions_of_bonding": 3, "is_polar": false, "nearest_neighbours_Å": {"As–Se": 2.29, "Ba–Se": 3.26, "Fr–Se": 3.73}, "neighbours": {"Fr": "10 Se (8 at 3.73 to 3.87 and 2 at 4.44 Å) [1 more Se at 4.62 Å]", "Ba": "9 Se at 3.26 to 3.73 Å", "As": "4 Se (1 at 2.29, 2 at 2.32 and 1 at 2.35 Å) [AsSe₄ tetrahedron, angles 105 to 113°]", "Se1": "1 As at 2.35 Å, 4 Ba (1 at 3.34, 1 at 3.62 and 2 at 3.73 Å) and 1 Fr at 3.76 Å", "Se2": "1 As at 2.29 Å, 1 Ba at 3.26 Å and 3 Fr (2 at 3.73 and 1 at 3.87 Å)", "Se3": "1 As at 2.32 Å, 2 Ba at 3.36 and 3.45 Å and 3 Fr (1 at 3.80, 1 at 3.84 and 1 at 4.44 Å)"}, "shortest_distances_of_other_pairs_Å": {"Ba–As": 3.65, "Fr–As": 4.15}, "lowest_mixture_of_other_formulas": [{"formula": "Ba2As2Se5", "space_group": "P2_1", "share_of_atoms": 0.429, "formation_energy_eV_per_atom": -1.222, "structure_is_from": "the Materials Project"}, {"formula": "Fr3AsSe4", "space_group": "Pnma", "share_of_atoms": 0.381, "formation_energy_eV_per_atom": -0.984, "structure_is_by_analogy": true}, {"formula": "BaSe3", "space_group": "P-42_1m", "share_of_atoms": 0.191, "formation_energy_eV_per_atom": -1.266, "structure_is_from": "the Materials Project"}], "energy_above_that_mixture_meV_per_atom": -16}, "structure": {"cell": {"a": 6.828, "b": 7.269, "c": 10.314, "beta": 110.74}, "sites": [["Fr", "2e", 0.1832, 0.25, 0.4114], ["Ba", "2e", 0.2826, 0.25, 0.9659], ["As", "2e", 0.6665, 0.25, 0.7932], ["Se", "2e", 0.8401, 0.25, 0.0346], ["Se", "2e", 0.8899, 0.25, 0.6716], ["Se", "4f", 0.4555, 0.509, 0.7475]], "relaxed_in": "r²SCAN+rVV10", "before_relaxation": {"source": "a guess, made by putting other elements into another crystal's structure, with its cell estimated from like compounds, by learned potentials and a fit to DFT's volumes", "space_group": "P2_1/m", "cell": {"a": 7.318, "b": 7.28, "c": 10.203, "beta": 107.36}, "sites": [["Fr", "2e", 0.2411, 0.25, 0.4381], ["Ba", "2e", 0.2616, 0.25, 0.9532], ["As", "2e", 0.6891, 0.25, 0.8086], ["Se", "2e", 0.858, 0.25, 0.0449], ["Se", "2e", 0.887, 0.25, 0.6665], ["Se", "4f", 0.4868, 0.5072, 0.7681]]}}, "notes_on_the_results": {"notes": ["DFT reaches this structure both by itself and after a learned potential has taken the relaxation's first steps. No distortion of lower symmetry was looked for, except any that an order of spins or orbitals brings, so the crystal may be unstable against one.", "Through its 9 Se, Ba shares faces with 2 Ba and 1 As, edges with 2 Ba and 3 As, and corners with 4 Ba. Through its 4 Se, As shares a face with 1 Ba, and edges with 3 Ba. That count leaves out Fr.", "The formation energy is relative to bcc Fr (a calculated form, as the solid has never been made), bcc Ba, grey As and trigonal Se.", "No moments survive from a start with parallel spins.", "The band gap is direct, at the zone-boundary point k = (0.5, 0, 0). Here k is in the reciprocal axes of the conventional cell."]}, "run_times": {"relaxation_and_ground_state": ["The learned potential PET-MAD, first guess at the structure, which DFT may not use (14 atoms): 16 s on 4 vCPUs (AMD EPYC).", "r²SCAN+rVV10 single point, 3 runs (14 atoms): from 34 s to 39 s (both of those: 24 k-points, spin-polarised) on 16 vCPUs (Intel Xeon), summing to 1.8 min.", "r²SCAN+rVV10 single point (14 atoms, 12 k-points): 43 s on 4 vCPUs (Intel Xeon).", "r²SCAN+rVV10 relaxation, 3 runs (14 atoms): from 25 s (12 k-points, 2 steps) to 13 min (12 k-points, 7 steps) on 16 vCPUs (Intel Xeon), summing to 18 min.", "r²SCAN+rVV10 single point with band energies, 2 runs (14 atoms, 24 k-points): 22 s (bands at 76 k-points) and 28 s (bands at 26 k-points) on 16 vCPUs (Intel Xeon).", "r²SCAN+rVV10 single point with band energies (14 atoms, 24 k-points, bands at 10 k-points): 59 s on 4 vCPUs (Intel Xeon).", "r²SCAN+rVV10+SOC single point with band energies (14 atoms, 12 k-points, bands at 12 k-points): 2.2 min on 16 vCPUs (Intel Xeon).", "Together these used 6.3 vCPU-hours."]}}